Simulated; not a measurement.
{"property": "core-level binding energies and their shifts (XPS)", "surface": "bare Al(111)", "species": "What this step leaves on the surface.", "step": "Further dissociation, on bare Al(111): first W(CO)₆ dissociates at its bond to CO; and in this step the fragment gives CO to the face", "equation": "W(CO)₅* → W(CO)₄* + CO*", "notation": "A star marks what is bound to the surface. CO is carbonyl.", "molecules": ["W(CO)₆, hexacarbonyltungsten"], "structure_from": "r²SCAN+rVV10 in our DFT code relaxed it, after a search with a learned potential. In that functional the step's energy is +0.38 eV, where a negative one is downhill. That doesn't show that the step occurs, and the product may have lower forms.", "series": ["Core levels after a step on several surfaces: first W(CO)₆ dissociates at its bond to CO; and in this step the fragment gives CO to the face, changing the surface", "Core levels after a step on bare Al(111): first WL₆ dissociates at its bond to L; and in this step the fragment gives L to the face, changing the ligand L", "Core levels after a step on bare Al(111): W(CO)₆ loses one CO after another, the first as it arrives from the gas, changing the number of ligands already lost"], "slab": "The slab was cut from the bulk crystal, with 4 atomic layers. The lowest 2 are held at the bulk's places. Here its cell has 64 Al, W, 6 C and 6 O in all, on 1.10 nm², which makes 0.91 of the added species per nm².", "definition": "A binding energy is the energy that takes one electron out of that atom's core shell, with the other electrons relaxed and the nuclei held, as in the main line of an X-ray photoelectron spectrum (XPS). It counts from the Fermi level. For a shift from a gas, the clean face's work function is added. A shift is this line less the other, so that a positive one is a higher binding energy. Its initial-state part is the change in the depth of the shell's Kohn–Sham level without a hole, and its final-state part is the rest, which is negative where the hole is better screened. Satellites, multiplets and vibrations are left out.", "method": "Plane-wave PAW DFT in VASP 6.6.1, in r²SCAN, RPBE and PBEsol, all on that one structure, with a cutoff of 450 eV, real-space projectors, Gaussian smearing of 0.15 eV, a Γ-centred 3×3 mesh, and the Coulomb kernel cut off across the vacuum. The PAW files are Al_GW, W_sv_GW, C and O. Each energy is the difference of two self-consistent total energies, with and without the hole (ΔSCF). The hole is spherical and has no spin, and the rest of the core is frozen. The runs have no spin. The electron goes to the Fermi level. Our own classical correction, for a charge and its mirror image with the calculated dipole, takes out the repulsion of the hole's periodic images. Charges are Bader's, from critic2, and count the hole's own. They're only a rough guide to a shift, since a hole makes its atom's basin swell, and the border between two atoms of one element moves easily. So a species' gain of Bader electrons overstates what the hole draws from the slab, most of all where its atom is bonded to the surface. A bond here is a distance within about 0.4 Å of the sum of two covalent radii.", "scale": "The calculation gives only differences, so each functional is made to match one measured line of each element, which no shift depends on: W 4f7/2 at 31.4 eV from the Fermi level in tungsten (as given by the X-Ray Data Booklet); C 1s at 290.84 eV in CH4 gas (as given by Wang and Chong, 2025); O 1s at 539.9 eV in H2O gas (as given by Ozaki et al., 2016); Al 2p3/2 at 72.7 eV from the Fermi level in aluminium (as given by Preobrajenski et al., 2021).", "known_errors": "Our lab check was on faces of metals, clean and with atoms or small molecules. r²SCAN missed 19 measured shifts of the substrate's own top atoms by 0.07 eV on average, or 20% of their mean size (RPBE by 0.06 eV and PBEsol by 0.06 eV), and by 0.1 at most, and had the right sign in 15 of the 15 of 0.2 eV or more. It missed 34 binding energies by 0.20 eV on average, or 0.05% (RPBE by 0.26 eV and PBEsol by 0.27 eV), and by 0.7 at most. In a change of those from one species or surface to another it missed by 0.29 eV, or 23% of the changes' mean size. That met our own marks. It had no case like this one, with such a species on this sort of substrate, so these values' errors may be larger. A transition metal's own line in a compound is less sure: r²SCAN missed 6 measured shifts of Ti, Cr, Fe and Co between gases by 0.45 eV on average, or 18% (HSE06 by 0.30 eV). The scale of W is set in a metallic crystal, and carries over to other materials less well. On such scales r²SCAN's binding energies of gases were off from measurements by -0.1 to +0.1 eV for Sn, -1.2 to -0.3 eV for Ti, -1.1 to -0.3 eV for Cr, +0.3 to +0.4 eV for Fe and +0.2 to +0.9 eV for Co (at most 0.3%), and no other element was tested. A distance between such a line and another element's has that error too, and shifts between like compounds should be surer. On the molecules by which we chose the PAW files, r²SCAN's shifts differed on average from those of all-electron PySCF, whose whole core relaxes, by 0.07 eV for W (1%; 4 molecules; 0.03 eV in the final-state part alone), 0.05 eV for C (1%; 10 molecules; 0.03 eV in the final-state part alone), 0.03 eV for O (2%; 8 molecules; 0.05 eV in the final-state part alone) and 0.15 eV for Al (6%; 6 molecules; 0.09 eV in the final-state part alone). In tests on Al, Cu or Ru, a line moved by 0.02 eV on average and 0.07 at most with the holes twice as far apart, at the same coverage (6 holes, in PBEsol); by 0.01 eV on average and 0.02 at most with a finer k-mesh (6 holes, in PBEsol); by 0.04 eV on average and 0.14 at most with a cutoff of 600 eV and exact projectors (6 holes, in r²SCAN). At the top of a tall species the holes' distance moved one by 0.11 eV. No thicker slab of a metal was tested. No shift of a surface species from a free molecule was checked against measurements, and such a one also has the error of the face's vacuum level. The lines are for this coverage, and include the field of the species in the other cells. In three PBEsol tests outside metals, a quarter of the coverage moved a line by 0.14 to 0.37 eV, or 14 to 27% of the species' change to the vacuum level. A line also depends on its structure: bonds 0.02 Å shorter moved one molecule's Hf 4f by 0.22 eV.", "substrate": {"about": "Its own lines are of a hole in a supercell of 64 atoms of the bulk crystal, at the slab's calculated lattice. The scales' crystals have lattices of their own, so even a pure metal's line can differ a little from the one that sets its scale.", "binding_energy_eV": {"Al 2p3/2": {"r²SCAN": 72.65, "RPBE": 72.64, "PBEsol": 72.64}}, "clean_face's_work_function_eV": {"r²SCAN": 4.07, "RPBE": 3.97, "PBEsol": 4.1}, "work_function_with_the_species_in_r²SCAN_eV": 4.95}, "lines": [{"line": "W 4f7/2", "atom": "W1", "which_is": "W in C4O4W, bonded to 4 C, and to 4 Al of the surface", "atoms_like_it_with_itself": 1, "bond_lengths_ang": {"C": [1.98, 2.0, 2.02, 2.02], "surface Al": [2.67, 2.68, 2.97, 3.13]}, "height_over_the_clean_face's_outermost_heavy_atom_ang": 2.1, "binding_energy_eV": {"r²SCAN": 31.14, "RPBE": 31.14, "PBEsol": 31.11}, "in_r²SCAN": {"bader_charge_without_and_with_the_hole_e": [0.29, -0.18], "species'_gain_of_bader_electrons_with_the_hole": 1.12, "correction_for_the_hole's_images_already_included_eV": -0.01}}, {"line": "C 1s", "atom": "C2", "which_is": "C in CO, bonded to O, and to Al of the surface", "atoms_like_it_with_itself": 2, "bond_lengths_ang": {"O": [1.14], "surface Al": [2.01]}, "height_over_the_clean_face's_outermost_heavy_atom_ang": 2.0, "binding_energy_eV": {"r²SCAN": 285.79, "RPBE": 285.59, "PBEsol": 285.81}, "in_r²SCAN": {"bader_charge_without_and_with_the_hole_e": [0.65, -0.03], "species'_gain_of_bader_electrons_with_the_hole": 1.09, "range_of_the_like_atoms'_initial-state_shifts_from_this_one_eV": [0.0, 0.07], "correction_for_the_hole's_images_already_included_eV": 0.0}}, {"line": "O 1s", "atom": "O3", "which_is": "O in C4O4W, bonded to C", "atoms_like_it_with_itself": 4, "bond_lengths_ang": {"C": [1.15]}, "height_over_the_clean_face's_outermost_heavy_atom_ang": 4.1, "doubt": "The hole draws much of an electron from the slab, although it lies over 4 Å above the surface. That state may be weak in a spectrum, whose main line would then lie higher.", "binding_energy_eV": {"r²SCAN": 532.31, "RPBE": 532.25, "PBEsol": 532.35}, "in_r²SCAN": {"bader_charge_without_and_with_the_hole_e": [-1.14, -0.73], "species'_gain_of_bader_electrons_with_the_hole": 0.96, "range_of_the_like_atoms'_initial-state_shifts_from_this_one_eV": [-0.11, 0.16], "correction_for_the_hole's_images_already_included_eV": -0.03}}, {"line": "C 1s", "atom": "C4", "which_is": "C in C4O4W, bonded to O and W", "atoms_like_it_with_itself": 4, "bond_lengths_ang": {"O": [1.15], "W": [2.0]}, "height_over_the_clean_face's_outermost_heavy_atom_ang": 3.4, "binding_energy_eV": {"r²SCAN": 285.92, "RPBE": 285.74, "PBEsol": 285.96}, "in_r²SCAN": {"bader_charge_without_and_with_the_hole_e": [0.8, 0.14], "species'_gain_of_bader_electrons_with_the_hole": 1.0, "range_of_the_like_atoms'_initial-state_shifts_from_this_one_eV": [-0.03, 0.2], "correction_for_the_hole's_images_already_included_eV": -0.01}}, {"line": "O 1s", "atom": "O5", "which_is": "O in CO, bonded to C", "atoms_like_it_with_itself": 2, "bond_lengths_ang": {"C": [1.14]}, "height_over_the_clean_face's_outermost_heavy_atom_ang": 3.2, "binding_energy_eV": {"r²SCAN": 532.58, "RPBE": 532.48, "PBEsol": 532.57}, "in_r²SCAN": {"bader_charge_without_and_with_the_hole_e": [-1.11, -0.73], "species'_gain_of_bader_electrons_with_the_hole": 1.14, "range_of_the_like_atoms'_initial-state_shifts_from_this_one_eV": [0.0, 0.13], "correction_for_the_hole's_images_already_included_eV": 0.0}}, {"line": "Al 2p3/2", "atom": "Al6", "which_is": "surface Al bonded to 9 Al, and to C of the species", "atoms_like_it_with_itself": 2, "bond_lengths_ang": {"Al": "2.78 to 2.92", "species C": [2.01]}, "height_over_the_clean_face's_outermost_heavy_atom_ang": 0.1, "binding_energy_eV": {"r²SCAN": 72.87, "RPBE": 72.87, "PBEsol": 72.86}, "shifts": [{"from": "the substrate's own line", "eV": {"r²SCAN": 0.21, "RPBE": 0.22, "PBEsol": 0.21}, "initial-state_part_in_r²SCAN_eV": 0.12, "final-state_part_in_r²SCAN_eV": 0.09}], "in_r²SCAN": {"bader_charge_without_and_with_the_hole_e": [0.56, -0.79], "range_of_the_like_atoms'_initial-state_shifts_from_this_one_eV": [0.0, 0.09], "correction_for_the_hole's_images_already_included_eV": 0.0}}, {"line": "Al 2p3/2", "atom": "Al7", "which_is": "surface Al bonded to 8 Al, and to W of the species", "atoms_like_it_with_itself": 3, "bond_lengths_ang": {"Al": "2.73 to 2.83", "species W": [2.67]}, "height_over_the_clean_face's_outermost_heavy_atom_ang": -0.1, "binding_energy_eV": {"r²SCAN": 72.59, "RPBE": 72.62, "PBEsol": 72.63}, "shifts": [{"from": "the substrate's own line", "eV": {"r²SCAN": -0.06, "RPBE": -0.02, "PBEsol": -0.01}, "initial-state_part_in_r²SCAN_eV": -0.08, "final-state_part_in_r²SCAN_eV": 0.02}], "in_r²SCAN": {"bader_charge_without_and_with_the_hole_e": [0.42, -1.39], "range_of_the_like_atoms'_initial-state_shifts_from_this_one_eV": [0.0, 0.3], "correction_for_the_hole's_images_already_included_eV": 0.0}}, {"line": "Al 2p3/2", "atom": "Al8", "which_is": "surface Al bonded to 9 Al, and to W of the species", "atoms_like_it_with_itself": 1, "bond_lengths_ang": {"Al": "2.81 to 2.99", "species W": [3.13]}, "height_over_the_clean_face's_outermost_heavy_atom_ang": 0.2, "binding_energy_eV": {"r²SCAN": 72.75, "RPBE": 72.78, "PBEsol": 72.81}, "shifts": [{"from": "the substrate's own line", "eV": {"r²SCAN": 0.1, "RPBE": 0.14, "PBEsol": 0.17}, "initial-state_part_in_r²SCAN_eV": 0.21, "final-state_part_in_r²SCAN_eV": -0.11}], "in_r²SCAN": {"bader_charge_without_and_with_the_hole_e": [0.14, -1.09], "correction_for_the_hole's_images_already_included_eV": 0.0}}], "agreement_of_the_functionals": {"shifts_whose_sign_they_agree_on": 2, "shifts_whose_sign_they_disagree_on": 0, "other_shifts_within_0.1_eV_of_zero_in_one_or_more": 1, "their_mean_span": "0.04 eV, or 33% of the shifts' mean size"}, "clean_face's_top_atoms'_binding_energies_in_r²SCAN_eV": ["Al bonded to 9 Al, 0.0 Å deep: 72.58", "Al bonded to 12 Al, 2.3 Å deep: 72.63"], "structure": {"about": "In Å, with z along the outward normal. The atoms with lines are numbered, and the rest of the species and the slab's nearest atoms follow.", "cell_ang": [[11.281, 0.0, 0.0], [-5.641, 9.77, 0.0], [0.0, 0.0, 22.0]], "atoms": ["W1 0.00 0.00 0.00", "C2 3.99 1.29 -0.09", "O3 2.17 -1.08 2.01", "C4 1.38 -0.68 1.27", "O5 4.16 1.32 1.04", "Al6 3.68 1.21 -2.08", "Al7 -0.68 -1.37 -2.19", "Al8 2.11 -1.22 -1.96", "C -0.88 -1.77 0.45", "O -1.38 -2.71 0.88", "C 0.85 6.08 -0.04", "O 0.90 6.08 1.10", "C -1.48 0.70 1.12", "O -2.34 1.10 1.78", "C 0.80 1.79 0.48", "O 1.21 2.78 0.93", "Al 0.77 6.07 -2.06", "Al 0.86 1.29 -2.19", "Al -2.05 -3.74 -2.22", "Al -2.03 -0.43 -4.41", "Al -0.61 -2.90 -4.49", "Al 5.06 3.62 -2.16", "Al 4.98 -1.26 -2.14", "Al -3.49 -1.28 -2.21", "Al 6.49 1.17 -2.13", "Al 0.80 -3.76 -2.20", "Al 5.02 1.98 -4.44", "Al 0.81 -0.46 -4.42", "Al -1.96 1.14 -1.91", "Al 2.22 3.65 -2.22", "Al 3.57 -3.68 -2.12", "Al 3.59 -0.44 -4.43", "Al 2.22 1.98 -4.49", "Al 2.20 -2.88 -4.44", "Al -0.63 3.67 -2.21"]}, "run_times": ["the ground state of a slab in VASP, in PBEsol and then RPBE and then r²SCAN (77 atoms): 1,007 s on 16 vCPUs (Intel Xeon).", "a core hole of a slab in VASP, in PBEsol and then RPBE and then r²SCAN, 8 runs (77 atoms): 582 to 1,401 s each on 16 vCPUs (AMD EPYC, Intel Xeon)."]}